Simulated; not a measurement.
{"formula": "Li2ZnSn2", "space_group": "I4_1/amd", "property": "Bader charges", "method": {"name": "r²SCAN, with Bader's analysis of the density", "program": "our DFT code", "known_error": "In our tests on over 100 crystals, our DFT code's and VASP's mean charges of an element differed by 0.01 e in the median, and by about 0.3 e at most, in perchlorates, where our DFT code's match a calculation with all the electrons."}, "notes": ["A Bader charge is not an oxidation state: in a salt it's usually smaller, and in an alloy it also counts how the atoms share the space.", "Our own script averages the atoms' charges, and gives any maximum of the density on a bond between two like atoms of a non-metal or metalloid to those atoms.", "Electrons between the atoms, as in an electride, count as an atom's unless the density has a maximum there.", "The values leave out spin–orbit coupling."], "values": {"mean_charges_e": {"Li": 0.87, "Zn": -0.37, "Sn": -0.69}, "mean_basin_volumes_Å3": {"Li": 3.9, "Zn": 21.8, "Sn": 35.9}}, "structure": {"origin_choice": 2, "cell": {"a": 4.558, "c": 19.542}, "sites": [["Li", "8e", 0, 0.25, 0.0494], ["Zn", "4a", 0, 0.75, 0.125], ["Sn", "8e", 0, 0.25, 0.2007]], "relaxed_in": "r²SCAN", "starting_structure": "a calculated one, made by putting other elements into a structure from the Materials Project or the Crystallography Open Database and relaxing it with the learned potential PET-OMat"}, "ground_state": {"method": "r²SCAN", "program": "our DFT code", "energy_above_hull_meV_per_atom": 0, "magnetic_order": "none"}, "run_times": {"this_property": ["Our DFT code, r²SCAN single point with Bader charges (10 atoms, 512 k-points): 27 s on 4 vCPUs (AMD EPYC)."]}}